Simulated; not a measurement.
{"formula": "CaGe4O9", "space_group": "C2", "property": "point defect", "of": {"defect": "Li on Ca's site"}, "method": {"name": "r²SCAN supercell at one k-point, searched from several starting structures in PBEsol, corrected for its size, and set against HSE06's band edges", "program": "VASP 6.6.1, with our DFT code for the band edges and the permittivity, and pydefect 0.10.1 for the correction", "known_error": "Twenty-four acceptors' levels were 0.26 eV from measured ones on average, and mostly too deep, and localised holes were up to 0.8 eV too deep; formation energies were 0.5 eV off for Schottky and Frenkel pairs, nearly all in halides, and a like calculation of neutral oxygen vacancies was 0.8 eV off."}, "notes": ["Charges from +3 to −1 were calculated, in a supercell of 70 atoms whose images lie 10.1 Å apart. There, at one mean-value k-point, away from Γ, VASP relaxed 18 defect structures with PBEsol, and then, with r²SCAN, the best at each charge that the defect held. A relaxation stops, often at its first step in the second functional, once it is predicted to gain under 4 meV more in the first or 8 meV in the second, and that gain is counted. One that runs out of steps may have up to 50 meV left. The size correction (after Kumagai and Oba) uses a static permittivity of 11.2 to 12.0 by axis.", "The remaining notes are on the crystal's structure and ground state.", "The gap in r²SCAN is typically 20 to 30% too narrow, by our tests."], "caution": "Some of these results are doubtful; see the notes after them.", "structure": {"cell": {"a": 7.208, "b": 11.119, "c": 4.715, "beta": 116.13}, "sites": [["Ca", "2a", 0, 0, 0], ["Ge", "2a", 0, 0.6865, 0], ["Ge", "2b", 0, 0.5105, 0.5], ["Ge", "4c", 0.2249, 0.286, 0.3173], ["O", "2a", 0, 0.2295, 0], ["O", "4c", 0.1051, 0.8168, 0.8467], ["O", "4c", 0.1441, 0.5718, 0.8755], ["O", "4c", 0.2017, 0.4211, 0.4918], ["O", "4c", 0.2218, 0.6731, 0.4023]], "relaxed_in": "r²SCAN", "starting_structure": "a calculated one from the Open Quantum Materials Database"}, "values": {"host_band_gap_eV": 5.17, "stable_charges": null, "transition_levels": [{"charges": "+2/+1", "above_valence_band_eV": null, "below_conduction_band_eV": null}, {"charges": "+1/0", "above_valence_band_eV": null, "below_conduction_band_eV": null}, {"charges": "0/-1", "above_valence_band_eV": 1.6, "below_conduction_band_eV": 3.57, "kind": "hole localised at the defect"}], "formation_energy_with_fermi_level_at_valence_band_top_eV": {"+2": 1.74, "+1": null, "0": 2.22, "-1": 3.82}, "formation_energy_with_fermi_level_in_mid_gap_eV": 1.24, "growth_for_these_energies": {"favours_the_defect": "most", "chemical_potentials_from_elements_at_0_K_eV": {"Li": -3.12, "Ca": -6.27}, "in_equilibrium_with": ["the phases into which the crystal would decompose, in its place", "O₂ gas at 1000 K and 1 bar", "solid GeO₂ from the Materials Project", "solid CaGe₂O₅ from the Materials Project", "solid Li₄Ge₅O₁₂ from the Materials Project"]}, "unpaired_electrons": {"+2": 1, "+1": 0, "0": 1, "-1": 0}, "capture_of_a_carrier": {"charge_before": 0, "captures": "electron", "zero_phonon_line_eV": 3.57, "relaxation_energy_eV": 1.31, "mean_phonon_energy_meV": 61, "huang_rhys_factor": 21.5, "classical_barrier_to_nonradiative_capture_eV": 0.97, "emission_peak_if_radiative_eV": 2.25, "emission_width_at_300_K_eV": 0.73}}, "ground_state": {"method": "r²SCAN", "program": "our DFT code", "energy_above_hull_meV_per_atom": 27, "magnetic_order": "none"}, "notes_on_the_results": {"notes": ["Aligned by the mean electrostatic potential, HSE06's valence-band top lies 0.84 eV below r²SCAN's, and its conduction-band bottom 0.33 eV above r²SCAN's, whose gap is 4.00 eV with the supercell's settings. Unless it is said below, a deep level stays put while those edges move, so its depth changes by that edge's shift.", "The charges' crossing (+2/−1) lies 0.69 eV above the valence-band top. At the level (0/−1) the hole is localised on a single O (one with 2 Ge neighbours). Its energy is taken from the orbital that it empties, in the distorted cell with that orbital filled, since r²SCAN would spread it out, and moves with the valence-band top from r²SCAN to HSE06.", "At a charge of −1, it has 5 O at 1.98 to 2.66 Å, where Ca had 7 O at 2.39 to 2.57 Å (of which 2 O are now 2.92 to 3.11 Å away), and lies 0.6 Å off the site. At a charge of +2, with one unpaired electron and 83% of the atoms' spin on two O, it has 3 O at 1.93 to 2.13 Å, where Ca had 7 O at 2.39 to 2.57 Å (of which 4 O are now 2.80 to 3.31 Å away), and lies 1.3 Å off the site, and one O atom has moved 1.4 Å off its site, and two O have formed a bond of 1.33 Å. At a charge of 0 the defect has the localised hole. 77% of its orbital is on one O, with 8% on another O nearby. The first O's 2 bonds to Ge, of 1.75 to 1.87 Å, lengthen by between 0.08 and 0.12 Å. The O moves 0.20 Å relative to those neighbours. Another bond of 2.44 Å, between one Ge and one O, shortens by 0.30 Å. Farther out, one Li at 2.63 Å moves most, by 0.62 Å outwards.", "These energies put the crystal 27 meV per atom above its competing phases of other formulas, which is within the functional's error, so it is taken as level with them, which narrows the chemical potentials' range or fixes them.", "At a charge of 0 the defect can capture an electron from the conduction-band bottom, which frees 3.57 eV. The atoms then move, by 3.4 amu^½ Å in mass-weighted distance, and give 1.31 eV to phonons, so the emission peaks at 2.25 eV. Of that relaxation, 0.43 eV is the correction for the cell's size, mostly for the ions' polarisation beyond it. The motion and its forces are only those within the cell. By the forces that set off that motion, the phonons' mean energy is 61 meV, and so the Huang–Rhys factor is 22. That makes the band 0.67 eV wide at half its height in the cold, and 0.73 eV at 300 K. The two states' parabolas cross 0.97 eV up, which is the classical barrier to capture without light. Any error in HSE06's gap passes into these energies. Stiff modes rule the phonons' mean energy, so the Huang–Rhys factor is a lower bound. The electron is taken from its band's edge, though by this method it first traps itself in this crystal, by perhaps 0.19 eV, which would lower the zero-phonon line by as much. In our tests in GaN, this method's emission peaks were 0.15 to 0.9 eV too low.", "These further numbers aren't settled. A state at a charge of +3 isn't counted, since this method can't put a further, loosely held hole on the same footing as the trapped first one. If it is counted, then by r²SCAN's own states, at +3, +2, +1, 0 and −1, without the trapped one, (+3/0) lies 0.50 eV above the valence-band top.", "The closed shell at a charge of +1 came out unstable beside a stable open one, from whose structure it wasn't started. So a lower form or spin of it may have been missed, and its energy and levels aren't settled. By this method a hole also traps itself in the perfect crystal, by 1.00 eV, so no more than the rest of its depth binds it to the defect.", "These numbers aren't settled, and are only for information. The charges that came out stable are +2, 0 and −1. With the Fermi level at the valence-band top, the formation energy came out at 2.87 eV at a charge of +1. Counted from the valence-band top, the runs put the level (+2/0) at 0.24 eV.", "O₂ is taken as no richer than at 1000 K and 1 bar, and all else is at 0 K. With the Fermi level less than 1.35 eV below the conduction-band bottom its energy is below zero, so it would form until it had pushed the Fermi level back.", "Its structure at a charge of +1 isn't described here, and may differ by bonds that are broken or made. Only the nearest neighbours are listed, so longer bonds may be left out. HSE06 often makes so wide a gap too narrow, by a few tenths of an eV or, in the widest, by over 2 eV, so levels may lie further from one edge or both than is given, and one just inside the true gap may be missed. The edges' error also passes into the formation energies of charged states, and of those with a shallow or localised carrier."]}, "run_times": {"this_property": ["Our DFT code, r²SCAN single point (14 atoms, 60 k-points): 13 s on 4 vCPUs (AMD EPYC).", "Our DFT code, HSE06 single point with band energies (14 atoms, 36 k-points, bands at 3 k-points): 48 s on 16 vCPUs (AMD EPYC).", "Our DFT code, r²SCAN single point with band energies (14 atoms, 105 k-points, bands at 4 k-points): 20 s on 4 vCPUs (AMD EPYC).", "Our DFT code, r²SCAN DFPT Γ-point phonons, permittivity and Born charges with their ground state (14 atoms, 60 k-points, further k-points of its own for the field's response): 36 s on 16 vCPUs (AMD EPYC).", "pydefect, finite-size charge corrections, 30 runs: 2 to 3 s each on 4 vCPUs (AMD EPYC), summing to 70 s.", "Its runs, timed or not, include those on the perfect crystal, and any on an element, but not those behind its hull of competing phases."]}}